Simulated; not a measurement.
{"formula": "C15H10BrClO3", "space_group": "P-1", "property": "refractive index and optical absorption", "method": {"name": "r²SCAN+rVV10 by independent particles, moved to HSE06's gap, without excitons, local fields, phonons or spin–orbit coupling", "program": "dft", "known_error": "In our tests on three crystals of molecules or rare-gas atoms the refractive index was 6 to 9% too high, partly because their relaxed cells are denser than the measured ones."}, "notes": ["Local fields, which are strong in a molecule or a molecular ion, would lower the index most along its bonds, and can halve the birefringence, though they hardly changed a carbonate's.", "The onsets rest on HSE06's gap, which is too narrow in such crystals, and leave out excitons, which lower a real edge and so take back much of that error, or reverse it. In our two tests, that gap lay 0.3 and 0.4 eV above the measured edge of absorption.", "Coordinates of k are in the reciprocal axes of the conventional cell.", "The remaining notes are on the crystal's structure and ground state.", "In a crystal of molecules, the gap in r²SCAN+rVV10 was typically 35 to 45% narrower than by G₀W₀ in our tests."], "structure": {"cell": {"a": 6.609, "b": 9.875, "c": 10.647, "alpha": 90.85, "beta": 107.23, "gamma": 92.78}, "sites": [["C", "2i", 0.0056, 0.4566, 0.1757], ["C", "2i", 0.021, 0.0787, 0.6854], ["C", "2i", 0.0468, 0.7629, 1.001], ["C", "2i", 0.082, 0.2576, 0.4978], ["C", "2i", 0.0927, 0.7359, 0.4551], ["C", "2i", 0.1258, 0.8244, 0.3621], ["C", "2i", 0.1461, 0.2638, 0.0966], ["C", "2i", 0.1734, 0.374, 0.1847], ["C", "2i", 0.1868, 0.568, 0.9216], ["C", "2i", 0.1982, 0.0702, 0.64], ["C", "2i", 0.2088, 0.677, 0.0093], ["C", "2i", 0.2263, 0.1598, 0.5452], ["C", "2i", 0.3146, 0.1679, 0.1044], ["C", "2i", 0.3308, 0.8745, 0.7941], ["C", "2i", 0.3607, 0.9702, 0.6898], ["H", "2i", -0.0061, 0.0096, 0.7578], ["H", "2i", 0.0242, 0.5421, 0.2441], ["H", "2i", 0.0675, 0.8509, 0.066], ["H", "2i", 0.103, 0.3279, 0.425], ["H", "2i", 0.1817, 0.8136, 0.7581], ["H", "2i", 0.265, 0.8194, 0.329], ["H", "2i", 0.3165, 0.503, 0.9286], ["H", "2i", 0.3241, 0.3936, 0.2597], ["H", "2i", 0.3613, 0.1503, 0.5082], ["H", "2i", 0.3313, 0.9327, 0.8825], ["O", "2i", 0.284, 0.0566, 0.0505], ["O", "2i", 0.4838, 0.0355, 0.3485], ["O", "2i", 0.4939, 0.7808, 0.8229], ["Br", "2i", 0.4691, 0.711, 0.1446], ["Cl", "2i", 0.2757, 0.6142, 0.5157]], "relaxed_in": "r²SCAN+rVV10", "starting_structure": "a measured one from the Crystallography Open Database"}, "values": {"refractive_index_at_long_wavelengths": 1.79, "electronic_permittivity": 3.21, "refractive_index_at_589_nm": 1.84, "refractive_index_at_589_nm_by_polarisation": {"at 42° from c": 1.7, "at 48° from c": 1.76, "at 37° from a": 2.05}, "birefringence_at_long_wavelengths": 0.302, "birefringence_at_589_nm": 0.348, "abbe_number": 21, "onset_of_direct_absorption_at_1_per_μm_eV": 4.3, "onset_above_band_gap_eV": 0.17, "onset_of_direct_absorption_at_10_per_μm_eV": 4.47, "direct_absorption_at_589_nm_per_μm": 0, "efficiency_of_an_ideal_solar_cell_0.5_μm_thick_by_direct_absorption_percent": 0.0}, "ground_state": {"method": "r²SCAN+rVV10", "program": "dft", "energy_above_hull_meV_per_atom": 251, "magnetic_order": "none"}, "notes_on_the_results": {"notes": ["Every transition is moved up by 0.95 eV, which makes the least direct gap 4.17 eV, as in HSE06. The band gap in HSE06 is 4.13 eV, and without phonons nothing is absorbed between the two.", "The transition across r²SCAN+rVV10's least direct gap, at a point near k = (−0.48, 0.14, 0.34), is weak: its Kane energy 2|p|²/m is 0.01 eV, as a mean over polarisations. The first transition at that point whose mean Kane energy is 1 eV or more lies 0.79 eV higher.", "Some polarisation reaches 1 per μm at 4.26 eV, and at 4.48 eV all of them do, a spread of 0.22 eV. The first polarisation lies at 31° from b and the last at 41° from c, 34° apart.", "Up to 11 eV, the mean ε₂, smoothed by 0.1 eV, has 5 peaks, of which the lowest in energy and the most prominent are 3.5 at 5.0 eV, 3.7 at 5.8 eV, 1.3 at 8.2 eV and 2.0 at 9.1 eV."]}, "run_times": {"this_property": ["HSE06 single point with band energies (60 atoms, 12 k-points, bands at 7 k-points): 56 s on 32 vCPUs (Intel Xeon).", "r²SCAN+rVV10 single point with independent-particle optics (60 atoms, 24 k-points, 12-point k-mesh for the optics, 256 bands, k·p interpolation between the k-points): 57 s on 16 vCPUs (Intel Xeon).", "r²SCAN+rVV10 single point with independent-particle optics (60 atoms, 24 k-points, 1 k-point for the optics, 87 empty bands): 62 s on 16 vCPUs (Intel Xeon).", "Together these used 62 vCPU-minutes."]}}